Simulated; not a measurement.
{"formula": "CuOsF6", "space_group": "P-31c", "property": "refractive index and optical absorption", "method": {"name": "r²SCAN by independent particles, moved to HSE06's gap, without excitons, local fields, phonons or spin–orbit coupling", "program": "dft", "known_error": "Our tests don't cover a spectrum that fails its checks."}, "notes": ["The remaining notes are on the crystal's structure and ground state.", "The magnetic orders were compared without spin–orbit coupling, which is strong on Os, and can change which is lowest.", "r²SCAN can choose the wrong magnetic order, or give one to a crystal that really has none."], "caution": "Some of these results are doubtful; see the notes after them.", "structure": {"cell": {"a": 4.947, "c": 9.441}, "sites": [["Cu", "2c", "1/3", "2/3", 0.25], ["Os", "2b", 0, 0, 0], ["F", "12i", 0.0073, 0.3178, 0.1193]], "relaxed_in": "r²SCAN", "starting_structure": "a calculated one from the Alexandria database"}, "values": {"refractive_index_at_589_nm": null, "onset_of_direct_absorption_at_1_per_μm_eV": null}, "ground_state": {"method": "r²SCAN", "program": "dft", "energy_above_hull_meV_per_atom": 16, "magnetic_order": "ferromagnetic"}, "notes_on_the_results": {"notes": ["The unshifted direct gap is under 0.15 eV. The dipoles grow as one over that gap, and a shift doesn't shrink them, so the absorption near the edge can be far too high. So none of the figures in these notes is given as a value.", "Optical spectrum by independent particles, in the DFT code with r²SCAN, without excitons, local fields, phonons or spin–orbit coupling. Every transition is moved up by 0.42 eV, which makes the least direct gap 0.50 eV, as in HSE06. The band gap in HSE06 is 0.48 eV, and without phonons nothing is absorbed between the two.", "The transition across r²SCAN's least direct gap, at M, is weak: its Kane energy 2|p|²/m is 0.09 eV, as a mean over polarisations (0.12 across c and 0.04 along c). That is summed over the 2 transitions within about 0.03 eV of the lowest. No transition at that point up to 3.0 eV higher has a mean Kane energy of 1 eV. But absorption is strong just above that gap, from transitions at other k-points, so this one doesn't describe the edge, which is given no Kane energy.", "Averaged over polarisations, absorption reaches 1 per μm (10⁴ cm⁻¹) at 0.50 eV, which is 0.02 eV above the band gap of 0.48 eV, and 10 per μm at 0.60 eV. At 589 nm (2.10 eV) it is 27 per μm.", "Up to 8 eV, the mean ε₂, smoothed by 0.1 eV, has 5 peaks, of which the lowest in energy and the most prominent are 45 at 0.7 eV, 3.3 at 2.1 eV, 3.1 at 4.4 eV and 3.0 at 5.7 eV.", "With the ions held, the mean permittivity is 19.37 in the static limit, for a long-wave index of 4.40 and a birefringence of 0.601. At 589 nm the mean refractive index is 1.75 (1.62 across c and 2.11 along c), with a birefringence of 0.487. That photon's energy lies above the direct gap, so the index there is the real part of a complex one, and can change fast with the wavelength. The mean index doesn't rise from 656 nm to 486, where it is 1.24 and 0.84, so it has no Abbe number.", "Sunlight (AM1.5G) offers 66.8 mA/cm² above the band gap of 0.48 eV, of which a film 500 nm thick on a mirror, with no reflection at its front, absorbs 59.7. With only the radiative loss of a perfect absorber with that gap, the film's efficiency would be 12.3%.", "The shift exceeds the gap that it corrects, so the strength of the absorption near the edge is uncertain. In a magnet one shift for all transitions is crude, and those within an ion's own shell, which colour many such crystals, are missing. If p, d or f levels of Os form a band edge, spin–orbit coupling mixes them, which can brighten a weak or forbidden transition, though not one that parity forbids.", "The remaining notes are on the crystal's structure and ground state.", "Another structure of this formula, one from Alexandria in space group R-3, lies 6 meV per atom below the crystal.", "The Cu and Os ions lie on a symmetry axis and, by a rough count from the net moment, may have their d level partly filled, and no run started from a Jahn–Teller distortion that alternates from ion to ion. So r²SCAN could have missed a gap that needs such a distortion, or an order of the orbitals or charges.", "Without a U, the gap in r²SCAN of a compound with moments on an open d shell can be several times too narrow."]}, "run_times": {"this_property": ["HSE06 single point with band energies, 3 runs (16 atoms, 48 k-points, bands at 6 k-points, spin-polarised): 88 s to 2.5 min each on 16 vCPUs (Intel Xeon), summing to 5.7 min.", "PBEsol+U single point, 6 runs (16 atoms, 18 k-points, spin-polarised): 6 to 11 s each on 4 vCPUs (Intel Xeon), summing to 55 s.", "PBEsol+U search for the lowest filling of the orbitals (16 atoms, 18 k-points, spin-polarised, light settings): 73 s on 4 vCPUs (Intel Xeon).", "r²SCAN single point with independent-particle optics (16 atoms, 768 k-points, 135 bands, k·p interpolation between the k-points, spin-polarised): 78 s on 16 vCPUs (Intel Xeon).", "r²SCAN single point with independent-particle optics (16 atoms, 768 k-points, 1 k-point for the optics, 29 empty bands, spin-polarised): 58 s on 16 vCPUs (Intel Xeon).", "Together these used 2.3 vCPU-hours."]}}